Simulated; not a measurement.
{"series": "Ions by the loss of X from NbO2X, in the gas", "what_changes": "the ligand X", "about": "These values are gathered from the members' own records, and the series may have further members that aren't given here. A pair of members is compared in the methods that have both. The methods disagree on it if two put it in opposite orders, each by more than any stated margin, and it's otherwise too close to tell if one is within that margin. Signs are counted likewise. A percentage is null where the mean size is within the margin. Agreement between methods doesn't show that they're right.", "quantities": [{"quantity": "the threshold at 0 K of dissociative attachment, with the electron on what is lost, in eV", "methods_and_checks": ["A threshold is the least energy that an electron has to bring for the parts at rest, with no barrier or resonance calculated, and a negative one means that the step gives out energy. Single points in PySCF, in a triple-zeta basis with diffuse functions (quadruple zeta for CCSD(T)), on ωB97X-D3(BJ) structures, with a shared spin–orbit shift and, unless the value is vertical, zero-point energy. A member may never have been made. Each ion has the lowest form that any start reached. Other isomers weren't searched for, and may lie lower. Thresholds of attachment aren't checked against measurements."], "members": [{"member": "e⁻ + NbO2F → NbO2 + F⁻ (X = F)", "ωB97M-V": 2.83, "PBE0-D3(BJ)": 2.72, "r²SCAN-D4": 2.79, "B2GP-PLYP-D3(BJ)": 2.65, "CCSD(T)": 2.7}, {"member": "e⁻ + NbO2Cl → NbO2 + Cl⁻ (X = Cl)", "ωB97M-V": 1.21, "PBE0-D3(BJ)": 1.14, "r²SCAN-D4": 1.15, "B2GP-PLYP-D3(BJ)": 1.18, "CCSD(T)": 1.15}, {"member": "e⁻ + NbO2Br → NbO2 + Br⁻ (X = Br)", "ωB97M-V": 0.85, "PBE0-D3(BJ)": 0.79, "r²SCAN-D4": 0.79, "B2GP-PLYP-D3(BJ)": 0.87, "CCSD(T)": 0.78}, {"member": "e⁻ + NbO2(OH) → NbO2 + OH⁻ (X = OH, hydroxo)", "ωB97M-V": 3.31, "PBE0-D3(BJ)": 3.23, "r²SCAN-D4": 3.23, "B2GP-PLYP-D3(BJ)": 3.14, "CCSD(T)": 3.13}], "agreement": {"margin": 0.05, "all methods": {"on_each_member's_sign": {"agree": 4, "disagree": 0}, "on_each_pair's_order": {"agree": 6, "disagree": 0}}, "PBE0-D3(BJ) against ωB97M-V": {"on_each_member's_sign": {"agree": 4, "disagree": 0}, "on_each_pair's_order": {"agree": 6, "disagree": 0}, "mean_difference": -0.08, "mean_absolute_difference_as_percent_of_the_mean_size": 3.9, "mean_absolute_difference_in_changes_between_members_as_percent_of_their_mean_size": 1.8}, "r²SCAN-D4 against ωB97M-V": {"on_each_member's_sign": {"agree": 4, "disagree": 0}, "on_each_pair's_order": {"agree": 6, "disagree": 0}, "mean_difference": -0.06, "mean_absolute_difference_as_percent_of_the_mean_size": 2.9, "mean_absolute_difference_in_changes_between_members_as_percent_of_their_mean_size": 1.3}, "B2GP-PLYP-D3(BJ) against ωB97M-V": {"on_each_member's_sign": {"agree": 4, "disagree": 0}, "on_each_pair's_order": {"agree": 6, "disagree": 0}, "mean_difference": -0.09, "mean_absolute_difference_as_percent_of_the_mean_size": 4.9, "mean_absolute_difference_in_changes_between_members_as_percent_of_their_mean_size": 8.2}, "CCSD(T) against ωB97M-V": {"on_each_member's_sign": {"agree": 4, "disagree": 0}, "on_each_pair's_order": {"agree": 6, "disagree": 0}, "mean_difference": -0.11, "mean_absolute_difference_as_percent_of_the_mean_size": 5.4, "mean_absolute_difference_in_changes_between_members_as_percent_of_their_mean_size": 4.7}}}, {"quantity": "the threshold at 0 K of dissociative ionisation, in eV", "methods_and_checks": ["A threshold is the least energy that an electron has to bring for the parts at rest, with no barrier or resonance calculated, and a negative one means that the step gives out energy. Single points in PySCF, in a triple-zeta basis with diffuse functions (quadruple zeta for CCSD(T)), on ωB97X-D3(BJ) structures, with a shared spin–orbit shift and, unless the value is vertical, zero-point energy. A member may never have been made. Each ion has the lowest form that any start reached. Other isomers weren't searched for, and may lie lower. The check that follows covers only the members that are marked as within it. On 16 measured thresholds of dissociative ionisation (of halomethanes, three hydrides and three carbonyls), ωB97M-V is off by a mean of 0.25 eV (2.1%), which passes the limit of 3% that was set beforehand, as do its trends."], "members": [{"member": "e⁻ + NbO2F → NbO2⁺ + F + 2 e⁻ (X = F)", "ωB97M-V": 13.91, "PBE0-D3(BJ)": 13.84, "r²SCAN-D4": 13.97, "B2GP-PLYP-D3(BJ)": 13.74, "CCSD(T)": 13.83}, {"member": "e⁻ + NbO2Cl → NbO2⁺ + Cl + 2 e⁻ (X = Cl)", "ωB97M-V": 12.54, "PBE0-D3(BJ)": 12.56, "r²SCAN-D4": 12.61, "B2GP-PLYP-D3(BJ)": 12.42, "CCSD(T)": 12.46}, {"member": "e⁻ + NbO2Br → NbO2⁺ + Br + 2 e⁻ (X = Br)", "ωB97M-V": 11.82, "PBE0-D3(BJ)": 11.94, "r²SCAN-D4": 12.01, "B2GP-PLYP-D3(BJ)": 11.84, "CCSD(T)": 11.83}, {"member": "e⁻ + NbO2(OH) → NbO2⁺ + OH + 2 e⁻ (X = OH, hydroxo)", "ωB97M-V": 12.76, "PBE0-D3(BJ)": 12.7, "r²SCAN-D4": 12.74, "B2GP-PLYP-D3(BJ)": 12.61, "CCSD(T)": 12.7}], "agreement": {"margin": 0.05, "all methods": {"on_each_member's_sign": {"agree": 4, "disagree": 0}, "on_each_pair's_order": {"agree": 6, "disagree": 0}}, "PBE0-D3(BJ) against ωB97M-V": {"on_each_member's_sign": {"agree": 4, "disagree": 0}, "on_each_pair's_order": {"agree": 6, "disagree": 0}, "mean_difference": 0.0025, "mean_absolute_difference_as_percent_of_the_mean_size": 0.5, "mean_absolute_difference_in_changes_between_members_as_percent_of_their_mean_size": 10.0}, "r²SCAN-D4 against ωB97M-V": {"on_each_member's_sign": {"agree": 4, "disagree": 0}, "on_each_pair's_order": {"agree": 6, "disagree": 0}, "mean_difference": 0.075, "mean_absolute_difference_as_percent_of_the_mean_size": 0.7, "mean_absolute_difference_in_changes_between_members_as_percent_of_their_mean_size": 9.9}, "B2GP-PLYP-D3(BJ) against ωB97M-V": {"on_each_member's_sign": {"agree": 4, "disagree": 0}, "on_each_pair's_order": {"agree": 6, "disagree": 0}, "mean_difference": -0.105, "mean_absolute_difference_as_percent_of_the_mean_size": 0.9, "mean_absolute_difference_in_changes_between_members_as_percent_of_their_mean_size": 9.2}, "CCSD(T) against ωB97M-V": {"on_each_member's_sign": {"agree": 4, "disagree": 0}, "on_each_pair's_order": {"agree": 6, "disagree": 0}, "mean_difference": -0.0525, "mean_absolute_difference_as_percent_of_the_mean_size": 0.5, "mean_absolute_difference_in_changes_between_members_as_percent_of_their_mean_size": 4.5}}}, {"quantity": "the threshold at 0 K of dissociative attachment, with the electron on what remains, in eV", "methods_and_checks": ["A threshold is the least energy that an electron has to bring for the parts at rest, with no barrier or resonance calculated, and a negative one means that the step gives out energy. Single points in PySCF, in a triple-zeta basis with diffuse functions (quadruple zeta for CCSD(T)), on ωB97X-D3(BJ) structures, with a shared spin–orbit shift and, unless the value is vertical, zero-point energy. A member may never have been made. Each ion has the lowest form that any start reached. Other isomers weren't searched for, and may lie lower. Thresholds of attachment aren't checked against measurements."], "members": [{"member": "e⁻ + NbO2F → NbO2⁻ + F (X = F)", "note": "In ωB97M-V, NbO2⁻ is a mixture of spins (⟨S²⟩ is 0.41, against 0.00 for a pure singlet), and no energy is corrected for that.", "ωB97M-V": 4.4, "PBE0-D3(BJ)": 4.28, "r²SCAN-D4": 4.42, "B2GP-PLYP-D3(BJ)": 4.43, "CCSD(T)": 4.2}, {"member": "e⁻ + NbO2Cl → NbO2⁻ + Cl (X = Cl)", "note": "In ωB97M-V, NbO2⁻ is a mixture of spins (⟨S²⟩ is 0.41, against 0.00 for a pure singlet), and no energy is corrected for that.", "ωB97M-V": 3.03, "PBE0-D3(BJ)": 3.0, "r²SCAN-D4": 3.06, "B2GP-PLYP-D3(BJ)": 3.11, "CCSD(T)": 2.84}, {"member": "e⁻ + NbO2Br → NbO2⁻ + Br (X = Br)", "note": "In ωB97M-V, NbO2⁻ is a mixture of spins (⟨S²⟩ is 0.41, against 0.00 for a pure singlet), and no energy is corrected for that.", "ωB97M-V": 2.31, "PBE0-D3(BJ)": 2.39, "r²SCAN-D4": 2.45, "B2GP-PLYP-D3(BJ)": 2.53, "CCSD(T)": 2.21}, {"member": "e⁻ + NbO2(OH) → NbO2⁻ + OH (X = OH, hydroxo)", "note": "In ωB97M-V, NbO2⁻ is a mixture of spins (⟨S²⟩ is 0.41, against 0.00 for a pure singlet), and no energy is corrected for that.", "ωB97M-V": 3.25, "PBE0-D3(BJ)": 3.15, "r²SCAN-D4": 3.18, "B2GP-PLYP-D3(BJ)": 3.3, "CCSD(T)": 3.08}], "agreement": {"margin": 0.05, "all methods": {"on_each_member's_sign": {"agree": 4, "disagree": 0}, "on_each_pair's_order": {"agree": 6, "disagree": 0}}, "PBE0-D3(BJ) against ωB97M-V": {"on_each_member's_sign": {"agree": 4, "disagree": 0}, "on_each_pair's_order": {"agree": 6, "disagree": 0}, "mean_difference": -0.0425, "mean_absolute_difference_as_percent_of_the_mean_size": 2.5, "mean_absolute_difference_in_changes_between_members_as_percent_of_their_mean_size": 10.3}, "r²SCAN-D4 against ωB97M-V": {"on_each_member's_sign": {"agree": 4, "disagree": 0}, "on_each_pair's_order": {"agree": 6, "disagree": 0}, "mean_difference": 0.03, "mean_absolute_difference_as_percent_of_the_mean_size": 2.0, "mean_absolute_difference_in_changes_between_members_as_percent_of_their_mean_size": 9.9}, "B2GP-PLYP-D3(BJ) against ωB97M-V": {"on_each_member's_sign": {"agree": 4, "disagree": 0}, "on_each_pair's_order": {"agree": 6, "disagree": 0}, "mean_difference": 0.095, "mean_absolute_difference_as_percent_of_the_mean_size": 2.9, "mean_absolute_difference_in_changes_between_members_as_percent_of_their_mean_size": 9.2}, "CCSD(T) against ωB97M-V": {"on_each_member's_sign": {"agree": 4, "disagree": 0}, "on_each_pair's_order": {"agree": 6, "disagree": 0}, "mean_difference": -0.165, "mean_absolute_difference_as_percent_of_the_mean_size": 5.1, "mean_absolute_difference_in_changes_between_members_as_percent_of_their_mean_size": 4.9}}}]}